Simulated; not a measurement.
{"formula": "SrTaO2N", "space_group": "I4/mcm", "property": "surface energy and band edges", "of": {"face": "(1 0 0)", "termination": "O, with SrTaN at 1.14 Å beneath it as cut"}, "method": {"name": "r²SCAN on a slab, with HSE06 for the band edges that are marked so", "program": "dft", "known_error": "In our tests on ten faces, ionisation energies were on average 0.4 eV off in HSE06 and 0.8 in r²SCAN, and up to 1.1 and 1.7 too low (MgO), and seven faces' affinities 0.3 and 0.4 eV off on average, and up to 0.9 and 1.2; the surface energy is untested."}, "notes": ["The cut breaks 17.4 Sr–O (3.13 Å), 8.7 Sr–N (2.81 Å) and 8.7 Ta–O (2.02 Å) bonds per nm², for the two new faces together.", "The slab is bare and stoichiometric. A learned potential (PET-OMat) chose its cut and starting positions, from which r²SCAN relaxed it, with its middle held. A reconstruction may have been missed.", "The values leave out spin–orbit coupling.", "The remaining notes are on the crystal's structure and ground state.", "A real form can lie above another if it is made at high pressure or temperature. DFT can also misrank two forms, as r²SCAN puts rutile above anatase, and hcp Co above bcc.", "The gap in r²SCAN is typically 20 to 30% too narrow, by our tests."], "caution": "Some of these results are doubtful; see the notes after them.", "values": {"surface_energy_J_per_m2": 1.27, "ionisation_energy_eV": 4.76, "electron_affinity_eV": 3.56, "ionisation_energy_hse06_eV": 5.36, "electron_affinity_hse06_eV": 3.32, "gap_at_face_eV": 1.2, "tensile_surface_stress_averaged_over_directions_N_per_m": 1.0, "outer_atoms_move_out_from_slab_middle_A": {"O": -0.19}}, "structure": {"cell": {"a": 5.621, "c": 8.191}, "sites": [["Sr", "4b", 0, 0.5, 0.25], ["Ta", "4c", 0, 0, 0], ["O", "8h", 0.2026, 0.7026, 0], ["N", "4a", 0, 0, 0.25]], "relaxed_in": "r²SCAN", "starting_structure": "a calculated one from the Materials Project", "slab": {"atoms": 60, "thickness_A": 16.9, "surface_cell": {"a": 5.62, "b": 8.19, "gamma": 90.0}}}, "ground_state": {"method": "r²SCAN", "program": "dft", "energy_above_hull_meV_per_atom": 48, "magnetic_order": "none"}, "notes_on_the_results": {"notes": ["The final run, on a finer mesh than the relaxation's, leaves forces of up to 0.09 eV/Å, so the moves are rough.", "The remaining notes are on the crystal's structure and ground state.", "The crystal lies 48 meV per atom above another structure of this formula, one from the Materials Project in space group Pmc2_1."]}, "run_times": {"this_property": ["The learned potential PET-OMat, first guess at the structure, which DFT may not use (10 atoms): 12 s on 4 vCPUs (AMD EPYC).", "The learned potential PET-OMat, screening and relaxations of candidate slabs, 5 runs (at most 128 atoms): from 45 s (1 face) to 11 min (12 faces) on 16 vCPUs, summing to 15 min.", "r²SCAN single point, 10 runs: from 9 s (10 atoms, 108 k-points) to 69 s (50 atoms, 16 k-points, cell with vacuum) on 4 vCPUs (AMD EPYC), summing to 4.7 min.", "r²SCAN single point, 8 runs: from 21 s (50 atoms, 16 k-points, cell with vacuum) to 79 s (100 atoms, 12 k-points, cell with vacuum) on 16 vCPUs (AMD EPYC), summing to 5.6 min.", "r²SCAN relaxation in a fixed cell, 6 runs (cell with vacuum): from 16 s (30 atoms, 9 k-points, 8 steps) to 1.8 min (100 atoms, 6 k-points, 8 steps) on 16 vCPUs (AMD EPYC), summing to 4.5 min.", "r²SCAN single point with band energies, 3 runs (cell with vacuum): from 45 s (60 atoms, 12 k-points, bands at 22 k-points) to 4.2 min (100 atoms, 12 k-points, bands at 18 k-points) on 16 vCPUs (AMD EPYC), summing to 5.7 min.", "r²SCAN single point with band energies, 2 runs (10 atoms, bands at 1 k-point): 6 s (75 k-points) and 7 s (5×5×5 k-mesh) on 4 vCPUs (AMD EPYC).", "HSE06 single point with band energies (10 atoms, 5×5×5 k-mesh, bands at 4 k-points): 26 s on 16 vCPUs (AMD EPYC).", "HSE06 single point, 3 runs (cell with vacuum): from 3.1 min (30 atoms, 9 k-points) to 2.1 h (60 atoms, 6 k-points) on 16 vCPUs, summing to 2.3 h.", "Together these used 45 vCPU-hours.", "These runs were for 4 cuts of its faces together."]}}